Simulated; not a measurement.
{"step": "SiH3Cl* → SiH2Cl* + H*", "covered_by": "Cl*, 10 in the cell, or 8.5 a nm²", "face": "CoSi(100)", "about": "Part of a network of reactions for the thermal atomic layer deposition of CoSi on itself. The slab was cut from the crystal at rev-vdW-DF2's lattice (a = 4.419 Å), and is 7.5 Å thick, with its lowest 50% of atoms held and Co and Si outermost. In rev-vdW-DF2 it had the lowest surface energy, by only 1 to 3%, of 29 endings of 6 low-index faces that aren't polar, each in its smallest cell, at chemical potentials midway between those of the film's equilibria with its two neighbouring solids. In rev-vdW-DF2's tests of this slab with Cl, CO and an adatom, a finer k-mesh than the energies' moved an energy of adsorption by up to 0.008 eV (0.5%), a wider cell (where the site was the same) by 0.005 eV (0.3%), and more held layers by 0.01 eV (0.7%), where the percentages are of those energies' mean size. The clean slab has no moment in rev-vdW-DF2, but r²SCAN+rVV10 has a magnetic state that is 20 meV an atom lower, which isn't used.", "method": "Plane-wave PAW DFT in our DFT code. rev-vdW-DF2 made the structures and vibrations, from starts that learned potentials proposed, and r²SCAN+rVV10, optB88-vdW and RPBE are single points on those structures. optB88-vdW is close kin to rev-vdW-DF2, so their agreement shows little. RPBE has no dispersion, so it binds large fragments too weakly, to the slab and to each other. A star marks what is adsorbed. Energies are electronic, with no zero-point energy unless they say so. PET-MAD ran with D3 dispersion. The slab is Co48Si48, with its lowest 48 atoms held, in a cell of 1.17 nm² by 25 Å, with a dipole correction. Its k-mesh is 2×2 shifted for structures and 3×3 for energies, which are extrapolated from a Gaussian smearing of 0.2 eV. Each energy had a search for lower electronic states. rev-vdW-DF2's also tested for a magnet, and the other methods have spin only where it found one. In a bond or a structure the slab's atoms are marked (s) and the layer's (l), and z is from the slab's highest atom under the layer alone. Atoms count as bonded within 1.22 times the sum of their covalent radii plus 0.1 Å, and hollows of different stacking aren't told apart. Wavenumbers are with the slab held still, so by the reduced mass the stretch of a bond to one of its atoms is too low, by up to about half where that atom is much the lighter. The layer is held still too, so the stretch of a heavy atom's bond to one of its light atoms can be several times too low. The layer's copies are spectators, and whatever the equation names is added to them. Every structure has that same count, which stay whole on the slab but are arranged anew, and its energy is taken against the layer alone, as its own search arranged it, which needn't be the lowest way. What is added can squeeze the spectators into the rest of a small cell, which can cost more than on a wide face at this coverage. Only a metal atom that is added, bare or in a complex, may bond to spectators, and not if one of its ligands is their like. Any other bond to one counts as another species, and so as another step. Whether such a layer would form, or last at a process's temperature, isn't tested here. Each reactant and product is at its lowest found, in a cell of its own with the whole layer. But SiH3Cl* was sought by landing the free molecule, so a lower form may lie behind a barrier. A path may pass through such a form, and the values still count from the given one.", "the_layer_alone_in_rev-vdW-DF2": {"copies_by_their_bonds": {"Cl to 1 Co and 1 Si": 8, "Cl to 1 Si": 2}, "it_rebuilds_the_face": "It moves atoms of the slab by up to about 1.1 Å."}, "search": "The learned potential PET-MAD began 18 scans and 40 guesses with the bonds half made, tried tops in 64 further arrangements of the spectators, and refined the lowest. DFT tried 2 of its lowest paths, and a lower one may exist. Moves between sites, of the spectators too, are taken to be faster than the step.", "known_errors": ["Against 15 barriers of small molecules on Ru, Rh, Ir and NiAl, derived from measurements (three are those of functionals that match molecular beams, one of them RPBE), the mean absolute error was 0.41 eV (46% of the mean size) in rev-vdW-DF2, 0.50 (55%) in r²SCAN+rVV10, 0.35 (39%) in optB88-vdW and 0.16 (18%) in RPBE. On average rev-vdW-DF2 put the 7 from the gas 0.56 eV (77%) too low, the 5 splittings on the surface 0.29 eV (31%) too low and the 3 recombinations 0.28 eV (22%) too high. In rev-vdW-DF2, 29 differences between them of over 0.2 eV (0.87 on average) were 58% off, and 86% had the right sign. So rev-vdW-DF2 missed our pass mark (0.2 eV and 25%, with differences under 50% off and 85% right in sign). RPBE met it. Trends between faces are barely tested. No measured case had a halogen, a precursor or a large ligand, or was on Mo or a silicide.", "That check is of clean faces. Among spectators only two values were checked, water's binding among O on Ru and CO's barrier to burning among O on Rh (with 0.44 of a layer, against the measured 0.5), and the mean absolute error was 0.18 eV (20% of the mean size) in rev-vdW-DF2, 0.33 (37%) in r²SCAN+rVV10, 0.18 (21%) in optB88-vdW and 0.27 (30%) in RPBE. These are too few for a pass.", "A lower arrangement may exist. A fragment that is no step's reactant has seldom had such a start.", "Of 161 random states and tops on covered faces, a search twice as long from another seed found one lower by over 0.1 eV for 29 (18%), by 1.12 eV at most, and only a higher one for 25. It found one for 1 of the 2 that had none.", "In 14 random cases with no spin in the narrower cells, VASP's r²SCAN+rVV10 gave the saddles' heights over their two ends within 0.008 eV of this program's on average (1.0% of their mean size), and 0.04 eV at worst."], "outcome": "The top is a saddle that was converged on DFT's forces, with a negative curvature along its mode. DFT relaxations from its two sides gave the structures before and after it. Those could stop at 0.05 eV/Å, so either may be a shelf and no true minimum.", "top_above_the_reactants_eV": {"covered": {"rev-vdW-DF2": 0.86, "r²SCAN+rVV10": 0.71, "optB88-vdW": 1.19, "RPBE": 1.93, "range": "1.22 eV, 104% of their mean size (0.48 eV without RPBE)"}, "clean": {"rev-vdW-DF2": 0.35, "r²SCAN+rVV10": 0.38, "optB88-vdW": 0.37, "RPBE": 0.35}}, "top_above_the_free_molecule_eV": {"covered": {"rev-vdW-DF2": 0.58, "r²SCAN+rVV10": 0.43, "optB88-vdW": 0.82, "RPBE": 2.07, "range": "1.64 eV, 168% of their mean size (0.39 eV without RPBE)", "signs": "agree"}, "clean": {"rev-vdW-DF2": -1.22, "r²SCAN+rVV10": -1.4, "optB88-vdW": -1.12, "RPBE": -0.39}}, "top_above_the_products_eV": {"covered": {"rev-vdW-DF2": 0.49, "r²SCAN+rVV10": 0.54, "optB88-vdW": 0.4, "RPBE": 0.56, "range": "0.16 eV, 32% of their mean size (0.14 eV without RPBE)"}, "clean": {"rev-vdW-DF2": 0.52, "r²SCAN+rVV10": 0.63, "optB88-vdW": 0.41, "RPBE": 0.43}}, "reaction_energy_eV": {"covered": {"rev-vdW-DF2": 0.37, "r²SCAN+rVV10": 0.17, "optB88-vdW": 0.79, "RPBE": 1.37, "range": "1.20 eV, 178% of their mean size (0.62 eV without RPBE)", "signs": "agree"}, "clean": {"rev-vdW-DF2": -0.18, "r²SCAN+rVV10": -0.25, "optB88-vdW": -0.03, "RPBE": -0.08}}, "rise_of_the_top_from_the_clean_face_eV": {"rev-vdW-DF2": 1.8, "r²SCAN+rVV10": 1.83, "optB88-vdW": 1.93, "RPBE": 2.45, "range": "0.65 eV, 32% of their mean size (0.13 eV without RPBE)", "signs": "agree"}, "rates": {"about": "By transition-state theory, at kT/h over the highest in free energy of the top and the two sides, with no tunnelling, diffusion or count of equivalent paths. Where two fragments meet, a constant is per site, and is to be multiplied by both coverages. The adsorbate's atoms vibrate harmonically on a rigid slab, with imaginary modes and those under 50 cm⁻¹ raised to that, which understates the entropy of what is loosely bound. They leave out the layer's own vibrations and the entropy of its arrangements.", "°C": [200, 300, 400], "forward": {"rev-vdW-DF2_zero_point_change_to_the_top_eV": -0.04, "rev-vdW-DF2_prefactor_over_the_top_at_300_°C_per_s": "7.9e+10", "log10_rate_constant_per_s": {"rev-vdW-DF2": [2.2, 3.7, 4.8], "r²SCAN+rVV10": [3.8, 5.0, 5.9], "optB88-vdW": [-1.3, 0.8, 2.3], "RPBE": [-9.2, -5.7, -3.3], "range": [13.0, 10.7, 9.2], "range_without_RPBE": [5.1, 4.2, 3.6]}}, "backward": {"rev-vdW-DF2_zero_point_change_to_the_top_eV": -0.03, "rev-vdW-DF2_prefactor_over_the_top_at_300_°C_per_s": "2.8e+13", "log10_rate_constant_per_s": {"rev-vdW-DF2": [8.5, 9.5, 10.1], "r²SCAN+rVV10": [8.0, 9.0, 9.7], "optB88-vdW": [9.5, 10.2, 10.8], "RPBE": [7.8, 8.8, 9.6], "range": [1.7, 1.4, 1.2], "range_without_RPBE": [1.5, 1.2, 1.1]}}, "from_the_gas": {"about": "Of an ideal gas that is trapped at every collision, and then either leaves or takes this step, on 15 sites a nm². It assumes a free way to where the path begins, which may be a ready hole in the layer, so the real chance may be orders of magnitude lower.", "collisions_per_site_and_s_at_10_Pa": [9900.0, 9000.0, 8300.0], "log10_chance_per_collision_if_the_way_in_is_free": {"rev-vdW-DF2": [-10.2, -9.0, -8.1], "r²SCAN+rVV10": [-8.6, -7.7, -7.0], "optB88-vdW": [-12.8, -11.1, -9.9], "RPBE": [-26.1, -22.1, -19.3], "range": [17.5, 14.4, 12.3], "range_without_RPBE": [4.2, 3.4, 2.9]}}}, "in_rev-vdW-DF2": {"apart": {"SiH3Cl*": "it lies clear of the slab", "H*": "H to 2 Co", "SiH2Cl*": "Si to 2 Co and 3 Si; H to 1 Co"}, "along_the_path": {"before": {"eV_against_the_top_on_the_structures_mesh": -0.41, "parting_Si1–H2_Å": 1.55, "bonded": "H to 1 Co"}, "top": {"eV_against_the_top_on_the_structures_mesh": 0.0, "parting_Si1–H2_Å": 1.98, "bonded": "Si to 1 Co; H to 1 Co"}, "after": {"eV_against_the_top_on_the_structures_mesh": -0.04, "parting_Si1–H2_Å": 2.32, "bonded": "Si to 1 Co; H to 2 Co"}}, "at_the_top": {"bonds_to_the_slab_Å": {"Si1–Co(s)": [2.4], "H2–Co(s)": [1.52]}, "own_bonds_Å": {"Si1–H3": 1.48, "Si1–H4": 1.49, "Si1–Cl5": 2.1}, "bader_charge_e": 0.01, "bader_charges_e": {"Si1": 2.16, "H2": -0.18, "H3": -0.61, "H4": -0.62, "Cl5": -0.74}, "work_function_eV": {"the_layer_alone": 5.66, "with_it": 5.83}, "wavenumbers_cm-1": "386i 62 101 135 211 253 362 481 553 780 824 904 1805 2171 2221", "to_the_nearest_spectators_Å": ["H4–Cl(l) 2.87", "Si1–Cl(l) 2.88", "Cl5–Cl(l) 3.03"], "structure_Å": "Si1 0.00 0.00 1.64; H2 1.18 -0.21 0.07; H3 -1.09 -0.78 2.25; H4 1.32 -0.36 2.23; Cl5 -0.26 1.91 2.47; Co(s) -0.10 -0.13 -0.75; Cl(l) 3.43 -1.82 0.96; Cl(l) 0.39 -2.85 1.44; Cl(l) -0.23 4.54 0.99"}}, "notes": ["SiH3Cl* is bound differently on the clean face (Si to 1 Co; H to 1 Co; Cl to 1 Co), so the two faces' values are of unlike states.", "In RPBE the reactant lies above the free molecule at this structure, so barriers and rates from that state mean little there."], "doubts": ["Some of these results are doubtful; see the notes after them."], "notes_on_the_results": {"doubts": ["SiH3Cl*, with the layer, moves an atom of the slab by about 1.15 Å, so it doesn't simply lie on the face as that was cut.", "In rev-vdW-DF2 1 of 5 starts of SiH3Cl* didn't stay as they were. The lowest of those became SiH2Cl* + H*, 0.50 eV above the given state, which may be short-lived.", "On PET-MAD 18 of 40 starts of SiH3Cl* on the clean face broke up, so it may split as it lands. Its state is only the lowest that stayed whole.", "H*, with the layer, moves an atom of the slab by about 1.17 Å, so it doesn't simply lie on the face as that was cut.", "SiH2Cl*, with the layer, moves an atom of the slab by about 1.15 Å, so it doesn't simply lie on the face as that was cut.", "The top, with the layer, moves an atom of the slab by about 1.11 Å, so it doesn't simply lie on the face as that was cut."]}, "run_times": ["a search for a fragment's layers with the learned potential PET-MAD (114 atoms): 3,923 s on 16 vCPUs (AMD EPYC).", "anneals by molecular dynamics, and relaxations with a learned potential, and not DFT (106 atoms): 85 s on one shared H100.", "relaxations with a learned potential, and not DFT (106 atoms): 1 s on one shared H100.", "rev-vdW-DF2 relaxation of a slab in our DFT code, 5 runs (106 atoms): 100 to 143 s each on 16 vCPUs (AMD EPYC).", "rev-vdW-DF2 single point on a slab in our DFT code, with a search for lower electronic states, 3 runs (106 to 111 atoms): 36 to 2,120 s each on 16 vCPUs (AMD EPYC, Intel Xeon).", "a search for a fragment's poses with the learned potential PET-MAD (101 atoms): 485 s on 16 vCPUs (AMD EPYC).", "a search for a step's saddles with the learned potential PET-MAD, 2 runs (101 to 111 atoms): 1,684 to 1,710 s each on 16 vCPUs (AMD EPYC).", "a search for a fragment's poses among spectators with the learned potential PET-MAD (111 atoms): 1,514 s on 16 vCPUs (AMD EPYC).", "rev-vdW-DF2 search for a saddle and its ends in our DFT code, with the learned potential PET-MAD choosing the steps (111 atoms): 2,043 s on 16 vCPUs (Intel Xeon).", "r²SCAN+rVV10 single point on a slab in our DFT code, with a search for lower electronic states, 2 runs (106 to 111 atoms): 188 to 274 s each on 16 vCPUs (AMD EPYC, Intel Xeon).", "optB88-vdW single point on a slab in our DFT code, with a search for lower electronic states, 2 runs (106 to 111 atoms): 48 to 56 s each on 16 vCPUs (AMD EPYC).", "RPBE single point on a slab in our DFT code, with a search for lower electronic states, 2 runs (106 to 111 atoms): 47 to 72 s each on 16 vCPUs (AMD EPYC).", "rev-vdW-DF2 force constants of an adsorbate by finite differences in our DFT code (111 atoms): 543 s on 16 vCPUs (AMD EPYC)."]}